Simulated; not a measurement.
{"formula": "AgNb3S6", "space_group": "P6_3/mcm", "property": "band gap", "method": {"name": "HSE06, without phonons or spin–orbit coupling", "program": "dft", "known_error": "In our tests HSE06 closed several narrow gaps, of up to 0.3 eV, and an optical one of 0.75 eV. A zero can also be false where the real crystal has a lower symmetry."}, "notes": ["The calculation keeps the crystal's symmetry, so it could miss a gap that needs orbitals or charges to order, or atoms to pair."], "values": {"band_gap_eV": 0.0}, "structure": {"cell": {"a": 5.853, "c": 13.407}, "sites": [["Ag", "2b", 0, 0, 0], ["Nb", "2a", 0, 0, 0.25], ["Nb", "4c", "1/3", "2/3", 0.25], ["S", "12k", 0.3381, 0, 0.1351]], "relaxed_in": "r²SCAN", "starting_structure": "a guess, made by putting other elements into another crystal's structure, and relaxing or resizing it with learned potentials"}, "ground_state": {"method": "r²SCAN", "program": "dft", "energy_above_hull_meV_per_atom": 0, "band_gap_eV": 0.0, "magnetic_order": "none"}, "run_times": {"this_property": ["HSE06 single point with band energies (20 atoms, 50 k-points, bands at 5 k-points): 57 s on 16 vCPUs (AMD EPYC).", "HSE06 single point (20 atoms, 50 k-points): 26 s on 16 vCPUs (AMD EPYC).", "Together these used 22 vCPU-minutes."]}}